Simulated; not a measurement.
{"formula": "BaNiNpS3", "space_group": "Cmcm", "property": "orbital make-up of the electronic states", "method": {"name": "r²SCAN, with Löwdin's projections of the states", "program": "our DFT code", "known_error": "In our tests on 61 crystals, our DFT code and VASP agreed within 0.05 eV on a centre and 1 point on a share nine times in ten, but another choice of orbitals often changes a share by 10 to 60% of itself, and typically moves a centre by 0.1 eV, or by 0.3 for an early metal's d and 0.7 for a metal's p."}, "notes": ["Our DFT code projects the states on free atoms' orbitals, made orthogonal by Löwdin's method, and our own script averages over energy, so counts and shares are approximate.", "A shell's centre is the mean energy of the middle 80% of its filled states, over all its element's atoms, and its marks are the means around their 10% and 90% points. Its count includes its share of the bonds, so a formally empty shell has one too.", "Energies are from the valence-band top, and states are counted down to −12 eV, or −17 for Ba 5p, Np 6d and S 3p. A shell may have gaps between its marks, so its centre is a mean and needn't be a level. Weight in a distant band can pull a mark far out, and the centre too.", "In reality the 5f states of Np are much changed by spin–orbit coupling and by correlation, which are left out, so their figures are only a rough guide.", "The shares of the highest filled and the lowest empty state are means over any states that are degenerate with them. Those within 0.3 eV can differ, since a flatter band nearby can outweigh that state.", "The rest of the states lies in shells that aren't named, such as most elements' outer s, or in no orbital, as between the atoms. Most metals' empty p shells aren't projected on, so their neighbours' counts and shares take in part of that weight.", "The empty d shell of Ba is projected on for the shares, and not for the counts.", "The d shells of Ba and Np are wide enough to take in part of the neighbours' states, so their weight in the filled states can be too high.", "These states are calculated without spin–orbit coupling, which would split Ba 5p.", "The remaining notes are on the crystal's structure and ground state.", "A partly filled 5f shell has several states in r²SCAN, and a calculation can end in one that is up to 0.1 eV per atom above the lowest, with another gap and another ranking of the magnetic orders.", "The ground state's moments on neptunium are the spins alone, without the orbital moments that spin–orbit coupling brings. The real moments on neptunium, and their order, may be quite different, or they may vanish.", "r²SCAN puts the filled 5f levels of neptunium too high and the empty ones too low, so the real gap may be much wider than r²SCAN's.", "The ground state's two gaps alone don't show whether spin–orbit coupling has inverted the bands.", "r²SCAN can choose the wrong magnetic order, or give one to a crystal that really has none."], "caution": "The crystal's structure or ground state is in some doubt; see the notes after the results.", "structure": {"cell": {"a": 3.983, "b": 13.446, "c": 10.197}, "sites": [["Ba", "4c", 0, 0.2603, 0.25], ["Ni", "4c", 0, 0.5305, 0.25], ["Np", "4a", 0, 0, 0], ["S", "4c", 0, 0.9402, 0.25], ["S", "8f", 0, 0.3691, 0.5701]], "relaxed_in": "r²SCAN", "starting_structure": "a calculated one from the Alexandria database"}, "values": {"filled_shells": {"Ba 5p": {"electrons_per_atom": 6.0, "centre_eV": -13.61, "lower_mark_eV": -14.5, "upper_mark_eV": -12.7}, "Ni 3d": {"electrons_per_atom": 8.9, "centre_eV": -1.29, "lower_mark_eV": -3.8, "upper_mark_eV": -0.4}, "Np 6d": {"electrons_per_atom": 2.5, "centre_eV": null, "lower_mark_eV": null, "upper_mark_eV": -1.0}, "Np 5f": {"electrons_per_atom": 4.1, "centre_eV": -1.11, "lower_mark_eV": -2.8, "upper_mark_eV": -0.5}, "S 3p": {"electrons_per_atom": 4.8, "centre_eV": -3.92, "lower_mark_eV": -5.3, "upper_mark_eV": -2.1}}, "shares_within_0.3_eV_of_the_valence_band_top_percent": {"Ni 3d": 63, "Np 5f": 17, "S 3p": 11, "Np 6d": 4, "Ba 5d": 3, "the rest": 3}, "shares_within_0.3_eV_of_the_conduction_band_bottom_percent": {"Np 5f": 79, "Ni 3d": 5, "S 3p": 5, "Np 6d": 4, "Ba 5d": 3, "the rest": 4}, "shares_of_the_highest_filled_state_percent": {"Ni 3d": 76, "S 3p": 12, "Np 6d": 10, "the rest": 2}, "shares_of_the_lowest_empty_state_percent": {"Np 5f": 81, "Ni 3d": 7, "Ba 5d": 5, "S 3p": 2, "the rest": 6}, "other_spins_edge_below_the_valence_band_top_eV": 0.23, "other_spins_edge_above_the_conduction_band_bottom_eV": 0.73, "top_and_bottom_have_opposite_spins": false}, "ground_state": {"method": "r²SCAN", "program": "our DFT code", "energy_above_hull_meV_per_atom": 0, "magnetic_order": "ferrimagnetic", "kind_of_order_is_decided_in_this_method": false}, "notes_on_the_results": {"notes": ["Part of Np 6d lies far down, among the s bands, which pull its lower mark down to −13.6 eV, and can pull its centre too, which comes out at −5.05 eV, so neither is given as a value.", "The highest energy at which Ba 5p holds most of the states is −13.25 eV, with no empty range between that and the next filled states.", "The remaining notes are on the crystal's structure and ground state.", "The magnetic order is undecided, since the lowest states are too close to rank with confidence.", "The gap depends on the order: in r²SCAN and on the same k-points, another state, with opposed spins and no net moment, has a gap that is 0.12 eV wider."]}, "run_times": {"this_property": ["Our DFT code, r²SCAN single point with density of states, 4 runs (12 atoms, 1,350-point k-mesh for the density of states, spin-polarised): from 1.7 min (192 k-points) to 4.0 min (484 k-points) on 16 vCPUs, summing to 9.6 min.", "Of these, the runs added for the analysis of the shells (methods run: r²SCAN) used 63 vCPU-minutes.", "Of these, the runs added for the analysis of the band edges (methods run: r²SCAN) used 91 vCPU-minutes.", "A calculation may also rest on runs that weren't added for it."]}}